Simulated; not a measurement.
{"formula": "Ca2YMg2", "space_group": "Cmmm", "property": "optical response and colour of a metal", "method": {"name": "r²SCAN", "program": "dft", "known_error": "In our tests on 21 metals, its reflectance near 633 nm missed the measured one by 4 percentage points in the median, but by 19 to 28 in copper, TiN and AuAl₂, and in an earlier test by 38 in VN."}, "notes": ["The spectrum is that of independent particles, without local fields or spin–orbit coupling. The free electrons' damping isn't calculated, but taken as 0.1 eV. The transitions between bands are smeared by 0.1 eV, and their lifetimes, which would smooth peaks and dips, are left out.", "A reflectance is a flat surface's at normal incidence, and the colour is that of its mirror reflection in daylight. They and ε are means over polarisations. The film is free-standing and has that mean ε, and the sunlight is AM1.5G. The sphere is far smaller than the wavelength, and a value for a range is a mean over photon energy. The dip is the lowest clear local minimum from 390 to 750 nm, and its place is only rough.", "These are the figures of the magnetic order that is given, and can change much with that order. The plasma energy and colour can be far off if the moments are false.", "The lowest plasmon is taken as the first energy at which ε₁ rises through zero with an ε₂ under 2, or under 5 if that zero is sharp. The strongest peak of energy loss can lie far higher. Over 8 eV ε₁ often grazes zero, so the plasmon can be many eV wide, and another zero could have counted. Its energy hasn't been tested against measurement.", "The remaining notes are on the crystal's structure and ground state.", "r²SCAN can give a metal moments that are too large, or that the real one lacks, and can choose the wrong order."], "caution": "The crystal's structure or ground state is in some doubt; see the notes after the results.", "structure": {"cell": {"a": 3.949, "b": 22.303, "c": 3.726}, "sites": [["Ca", "4i", 0, 0.1762, 0], ["Y", "2a", 0, 0, 0], ["Mg", "4j", 0, 0.4168, 0.5]], "relaxed_in": "r²SCAN", "starting_structure": "a calculated one from the Alexandria database"}, "values": {"unscreened_plasma_energy_of_free_electrons_eV": 3.59, "least_unscreened_plasma_energy_over_polarisations_eV": 3.48, "polarisation_of_plasmon_and_onset": "none, as they are those of the mean ε", "lowest_plasmon_eV": 9.91, "interband_onset_eV": null, "reflectance_percent": {"450 nm": 46, "550 nm": 56, "633 nm": 63, "650 nm": 64}, "permittivity_at_633_nm": {"ε1": -7.5, "ε2": 9.2}, "dip_in_reflectance": {"wavelength_nm": 460, "reflectance_percent": 45}, "interband_ε2": {"0.5 eV": 74, "0.75 eV": 33, "1 eV": 23, "1.25 eV": 21, "1.5 eV": 16, "2 eV": 8.7, "3 eV": 7.7, "5 eV": 3.2}, "plasmonic_quality_−ε1/ε2_at_633_nm": 0.82, "colour_CIELAB": {"L*": 80, "a*": 2, "b*": 10, "C*": 10}, "sunlight_absorbed_by_an_opaque_piece_percent": 37, "daylight_through_a_10_nm_film_percent": 45, "width_of_hyperbolic_range_eV": 0.0, "absorption_of_a_small_sphere_in_water_um2_per_um3": {"400 to 700 nm": 33, "700 to 1350 nm": 6.9}, "mean_interband_ε2_from_800_to_2500_nm": 29}, "ground_state": {"method": "r²SCAN", "program": "dft", "energy_above_hull_meV_per_atom": 66, "magnetic_order": "ferromagnetic", "kind_of_order_is_decided_in_this_method": false}, "notes_on_the_results": {"notes": ["The free electrons' plasma energy is 3.59 eV (3.8 along a, 3.5 along b and 3.5 along c). With the transitions between bands, the lowest plasmon lies at 9.91 eV, where the mean ε₁ rises through zero and ε₂, with the free electrons' part, is 0.16. By axis, the lowest plasmons are: 4.58 eV along a, none under 8 eV along b and none under 8 eV (a zero at 5.15 eV is too damped) along c.", "Up to 8 eV, the mean ε₂ of the transitions between bands has a local peak of 4.3 at 5.5 eV. It is already over 1 at 0.3 eV, the lowest energy that is looked at, so no onset is given. A clear window, in which it stays under 1 just above the plasmon, is looked for only where the plasmon lies under 5 eV.", "At 633 nm, depending on the polarisation, it reflects 62% along a, 62% along b and 65% along c, a contrast of 3 points.", "Between 0.5 and 5 eV, a small sphere of it in water absorbs with its most prominent peak at 4.04 eV, where its cross-section for each volume is 144 μm² per μm³ and ε is −3.1 + 2.7i for the polarisation that absorbs most. The sphere's plasmon needs ε₁ near −3.5 and a small ε₂.", "From 4.59 eV to 5.09 eV, ε₁ is negative for one polarisation and positive for another, and that is the widest of several such stretches. But to count as hyperbolic it has to be larger in size than ε₂ in both, and no such range is 0.05 eV wide. Within that stretch it comes nearest at 4.76 eV, where ε is 0.64 + 2.8i along a, −0.45 + 2.7i along b and −0.58 + 2.2i along c.", "The remaining notes are on the crystal's structure and ground state.", "The magnetic order is undecided, since the lowest states are too close to rank with confidence."]}, "run_times": {"this_property": ["r²SCAN single point with independent-particle optics (5 atoms, 640 k-points, 320-point k-mesh for the optics, 87 bands, k·p interpolation between the k-points, spin-polarised): 1.9 min on 4 vCPUs (Intel Xeon)."]}}